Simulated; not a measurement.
{"formula": "YTa(PO4)2(SO4)", "space_group": "Cc", "property": "elastic stiffness", "method": {"name": "r²SCAN, from the stresses under small strains with the atoms relaxed, at 0 K", "program": "dft", "known_error": "In our tests of r²SCAN on semiconductors and insulators without moments, the bulk modulus was typically 6% from the measured one (167 crystals), and the shear modulus 4%, mostly too high (57)."}, "notes": ["The values leave out spin–orbit coupling.", "The remaining notes are on the crystal's structure and ground state.", "In a wide-gap oxide of Ti, V, Nb, Ta, Mo or W, the gap in r²SCAN is typically 0 to 15% below the measured edge of absorption, by our tests."], "caution": "Some of these results are doubtful; see the notes after them.", "values": {"bulk_modulus_GPa": null, "shear_modulus_GPa": null, "young_modulus_GPa": null, "poisson_ratio": null, "elastically_stable": null, "elastic_constants_GPa": null, "density_g_per_cm3": 3.52}, "structure": {"cell": {"a": 15.49, "b": 8.919, "c": 9.241, "beta": 124.73}, "sites": [["Y", "4a", -0.0028, 0.2492, -0.008], ["Ta", "4a", 0.2169, 0.2606, 0.6487], ["P", "4a", 0.127, 0.4715, 0.8352], ["P", "4a", 0.4659, 0.3663, 0.8308], ["S", "4a", 0.2442, 0.0811, 0.3408], ["O", "4a", 0.0519, 0.4377, 0.1772], ["O", "4a", 0.0778, 0.3578, 0.8857], ["O", "4a", 0.0671, 0.2121, 0.491], ["O", "4a", 0.1606, 0.1615, 0.1894], ["O", "4a", 0.2019, 0.4212, 0.4962], ["O", "4a", 0.2028, 0.3874, 0.7992], ["O", "4a", 0.2306, 0.084, 0.8046], ["O", "4a", 0.2407, 0.105, 0.4973], ["O", "4a", 0.345, 0.1248, 0.377], ["O", "4a", 0.3688, 0.2773, 0.7996], ["O", "4a", 0.4601, 0.4744, 0.3763], ["O", "4a", 0.4646, 0.3523, 0.6689]], "relaxed_in": "r²SCAN", "starting_structure": "a calculated one from the Materials Project"}, "ground_state": {"method": "r²SCAN", "program": "dft", "energy_above_hull_meV_per_atom": 36, "magnetic_order": "none"}, "notes_on_the_results": {"notes": ["A strain of about 1% moves atoms by up to 0.24 Å, too far for the stresses to be taken as linear in it, so there are no reliable elastic constants. The crystal is very soft along that motion, or unstable. Atoms of the site O4, counting that element's sites in the structure's order, move furthest, one of them roughly along [120], under the strain ε₂ = −1%, ε₄ = +1.5% (x along a and y in the plane of a and b).", "A linear fit to the stresses all the same gives, in GPa, C₁₁ = 134, C₁₂ = 44.6, C₁₃ = 61.6, C₂₂ = 112, C₂₃ = 48.9, C₃₃ = 49.8, C₄₄ = 41.0, C₅₅ = 51.7, C₆₆ = 31.4, C₁₅ = 7.8, C₂₅ = −19.3, C₃₅ = −11.6, C₄₆ = −24.1 (atoms relaxed under strains of about 1%, x along a and y in the plane of a and b). Hill's mean of those gives a bulk modulus of 54.9 GPa and a shear modulus of 24.0 GPa. These numbers may be far off, and don't count as results."]}, "run_times": {"this_property": ["r²SCAN relaxation in a fixed cell for the elastic constants, 4 runs (34 atoms, 48 k-points): from 2.7 min (9 steps) to 9.6 min (8 steps) on 4 vCPUs, summing to 18 min.", "r²SCAN relaxation in a fixed cell for the elastic constants (34 atoms, 48 k-points, 8 steps): 7 s on one H100 GPU.", "r²SCAN relaxation in a fixed cell for the elastic constants, 3 runs (34 atoms, 48 k-points): from 68 s (8 steps) to 2.9 min (12 steps) on 16 vCPUs (AMD EPYC), summing to 6.3 min.", "Together these used 2.9 vCPU-hours and 7 s of an H100."]}}